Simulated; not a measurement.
{"material": "Cu₃Au(111) on BaSO₄(100) (baryte structure)", "family": "metal films on oxides and halides", "design": {"metal": "Cu3Au(111)", "substrate": "BaSO4(100)"}, "interface": "Cu₃Au(111) on BaSO₄(100) (baryte structure)", "metal_structure": "L1₂", "model": "A clean film on a clean face, at 0 K. It is strained to a common cell with at least six of its atoms to a layer, and never to a smaller one or a multiple of that, even where the two lattices match, so it usually meets the face at many different sites. The work of adhesion is the work to part them, or twice the metal's surface energy if that is less. The contact angle follows from it by the Young–Dupré equation.", "method": "r²SCAN+rVV10 with PAW at 450 eV, in the DFT code. The learned potential PET-MAD searched for the face's reconstruction and the film's placing, and DFT relaxed the lowest that it found, with the ceramic's lower half held and the film's outer layers rigid. There is no dipole correction. Each material's crystal and surface energy, and an insulator's band edges, were calculated once beforehand, and aren't among this design's timed runs.", "check_against_measurements": {"summary": "The work of adhesion was compared with published wetting, mostly read at second hand (Harding 1970, Ogino 1973, Li 1992, Gladkikh 2015, and others). Nearly all is of liquid drops, whose works were divided by 0.78, the median ratio of the liquids' measured tensions to the calculated surface energies. On 46 pairs, changes were 0.73 J/m² off, against 0.84 for predicting none, but changes of substrate alone were no better than predicting none, and Fe, Co and Ni on silica came out about 1 J/m² too low. So the least change is supported only for a change of metal. A single contact angle, fitted to all pairs, does better, at 0.60. Pairs that reacted in the laboratory were left out, though some are allowed here, such as Ti on MgO. The angle was not scored, and the height and the barrier are unchecked. Three pairs that were found later, on Y₂O₃ and BaTiO₃, were missed by 0.4 to 0.6 J/m², and leave those figures nearly as they are. Only 16 of the listed crystals were compared, so the rest are unchecked, as are films of Sb, Bi and compounds.", "properties": {"work of adhesion": {"bar": "missed, with an error in a change of 0.73 J/m² where at most 0.45 was allowed, and 73% of signs right where 80% were needed", "least_change_taken_as_resolved": "0.8 J/m²"}}, "failed": {"a work of adhesion's change between two substrates": "an error in a change of 0.68 J/m², against a bar of 0.45 and 0.60 for predicting no change"}}, "warnings": ["To fit the cell, the film is strained by over 7% in one direction, far more than a thick film would hold. The work to part is that strained film's, while the metal's surface energy, which sets the contact angle and caps the work of adhesion, is the unstrained one.", "The film is perfectly ordered, and none of its elements is let gather at a face. Its contact angle is only formal."], "work_of_adhesion_J_per_m2": 0.46, "work_to_part_J_per_m2": 0.46, "work_to_part_before_sides_relax_J_per_m2": 0.52, "work_to_part_by_PET_MAD_J_per_m2": 0.3, "given_back_as_sides_relax_J_per_m2": {"film": 0.02, "ceramic": 0.05}, "contact_angle_degrees": 136, "metal_surface_energy_J_per_m2": 1.63, "ceramic_surface_energy_mean_of_both_faces_J_per_m2": 0.85, "first_layer_above_highest_ceramic_atom_angstrom": 1.7, "first_layer_to_nearest_ceramic_atom": {"Au–S": {"least_angstrom": 3.59, "mean_angstrom": 4.03, "film_atoms": 5, "film_atoms_near_the_least": 2, "near_means_within_angstrom": 0.35}, "Au–O": {"least_angstrom": 3.07, "mean_angstrom": 3.21, "film_atoms": 5, "film_atoms_near_the_least": 5, "near_means_within_angstrom": 0.35}, "Au–Ba": {"least_angstrom": 3.78, "mean_angstrom": 4.44, "film_atoms": 5, "film_atoms_near_the_least": 2, "near_means_within_angstrom": 0.35}, "Cu–S": {"least_angstrom": 3.22, "mean_angstrom": 4.07, "film_atoms": 15, "film_atoms_near_the_least": 4, "near_means_within_angstrom": 0.35}, "Cu–O": {"least_angstrom": 2.09, "mean_angstrom": 3.07, "film_atoms": 15, "film_atoms_near_the_least": 3, "near_means_within_angstrom": 0.35}, "Cu–Ba": {"least_angstrom": 3.87, "mean_angstrom": 4.58, "film_atoms": 15, "film_atoms_near_the_least": 2, "near_means_within_angstrom": 0.35}}, "in_the_top_angstrom_of_a_cell_of_the_bare_face": "1 O", "area_angstrom2": 115.6, "film_principal_strains": [0.0605, -0.0884], "angle_as_laid_between_film_shortest_in_plane_bond_and_face_shortest_repeat_degrees": 0.0, "k_mesh": [5, 1, 1], "electron_barrier_with_HSE06_edges_eV": 3.56, "ceramic_HSE06_gap_on_its_mesh_eV": 8.26, "barrier_range_over_the_middle_atoms_eV": 0.75, "barrier_definition": "The bulk's HSE06 conduction edge, lined up on the electrostatic potential at the slab's middle atoms, less the slab's r²SCAN+rVV10 Fermi level. The range is the span of those atoms' line-ups. That span is between single sites of a thin, relaxed slab, and isn't the mean's error. In 173 test designs the innermost atoms alone moved the mean by at most about 0.25 eV.", "bulk_HSE06_and_r2SCAN_edges_seconds_on_16_CPUs": 94, "crystals": ["BaSO₄ is indexed in Pnma, with a = 8.848 Å, b = 5.408 Å, c = 7.126 Å, as DFT relaxed it. It started from the Crystallography Open Database's entry 8107510, which PET-MAD relaxed first.", "Cu₃Au is indexed in Pm-3m, with a = 3.716 Å, as DFT relaxed it. It started from the Crystallography Open Database's entry 9013496, which PET-MAD relaxed first."], "structure_relaxed_by_PET_MAD": {"cell_angstrom": [[5.408, 0.0, 0.0], [0.0, 21.377, 0.0], [0.0, 0.0, 29.273]], "elements": ["S", "S", "S", "O", "O", "O", "O", "O", "O", "O", "O", "O", "Ba", "Ba", "Ba", "O", "O", "O", "O", "O", "O", "Ba", "Ba", "Ba", "O", "O", "O", "O", "O", "O", "O", "O", "O", "S", "S", "S", "S", "S", "S", "O", "O", "O", "O", "O", "O", "O", "O", "O", "Ba", "Ba", "Ba", "O", "O", "O", "O", "O", "O", "Ba", "Ba", "Ba", "O", "O", "O", "O", "O", "O", "O", "O", "O", "S", "S", "S", "Cu", "Cu", "Cu", "Cu", "Cu", "Cu", "Cu", "Cu", "Cu", "Cu", "Cu", "Cu", "Cu", "Cu", "Cu", "Au", "Au", "Au", "Au", "Au", "Cu", "Cu", "Cu", "Cu", "Cu", "Cu", "Cu", "Cu", "Cu", "Cu", "Cu", "Cu", "Cu", "Cu", "Cu", "Au", "Au", "Au", "Au", "Au", "Cu", "Cu", "Cu", "Cu", "Cu", "Cu", "Cu", "Cu", "Cu", "Cu", "Cu", "Cu", "Cu", "Cu", "Cu", "Au", "Au", "Au", "Au", "Au", "Cu", "Cu", "Cu", "Cu", "Cu", "Cu", "Cu", "Cu", "Cu", "Cu", "Cu", "Cu", "Cu", "Cu", "Cu", "Au", "Au", "Au", "Au", "Au"], "positions_angstrom": [[1.354, 5.876, 6.717], [1.354, 13.002, 6.717], [1.354, 20.127, 6.717], [0.164, 4.978, 6.866], [0.164, 12.103, 6.866], [0.164, 19.229, 6.866], [2.543, 4.976, 6.866], [2.543, 12.102, 6.866], [2.543, 19.228, 6.866], [1.354, 20.898, 5.5], [1.354, 6.646, 5.5], [1.354, 13.772, 5.5], [1.353, 2.591, 7.662], [1.353, 9.717, 7.662], [1.353, 16.843, 7.662], [1.355, 6.825, 7.903], [1.355, 13.951, 7.903], [1.355, 21.077, 7.903], [4.056, 3.179, 8.774], [4.056, 10.305, 8.774], [4.056, 17.431, 8.774], [4.057, 5.976, 8.832], [4.057, 13.102, 8.832], [4.057, 20.227, 8.832], [1.352, 4.3, 9.707], [1.352, 11.425, 9.707], [1.352, 18.551, 9.707], [5.259, 1.333, 9.748], [5.259, 8.458, 9.748], [5.259, 15.584, 9.748], [2.852, 1.333, 9.748], [2.852, 8.458, 9.748], [2.852, 15.584, 9.748], [4.056, 2.202, 9.893], [4.056, 9.328, 9.893], [4.056, 16.453, 9.893], [1.357, 4.871, 11.065], [1.354, 12.012, 11.053], [1.349, 19.126, 11.058], [0.153, 5.725, 11.271], [0.141, 12.854, 11.251], [0.148, 19.985, 11.249], [2.569, 5.717, 11.276], [2.553, 12.876, 11.238], [2.56, 19.971, 11.255], [4.053, 2.867, 11.205], [4.053, 9.963, 11.219], [4.062, 17.112, 11.208], [1.365, 1.078, 11.993], [1.381, 8.23, 12.013], [1.319, 15.376, 12.001], [1.354, 3.84, 12.148], [1.369, 10.996, 12.144], [1.339, 18.109, 12.148], [4.031, 0.341, 12.766], [4.213, 7.266, 13.31], [4.023, 14.586, 12.881], [4.079, 4.433, 13.338], [4.042, 11.711, 13.287], [4.06, 18.791, 13.312], [2.923, 9.176, 14.08], [2.823, 16.332, 14.085], [2.857, 1.839, 14.275], [4.2, -0.088, 15.075], [4.251, 7.854, 15.651], [3.882, 14.439, 15.234], [5.252, 1.935, 14.13], [5.32, 9.309, 14.021], [5.218, 16.243, 14.196], [4.08, 1.027, 14.088], [4.172, 8.409, 14.265], [3.99, 15.422, 14.12], [4.132, 21.226, 17.145], [7.337, 16.978, 17.335], [5.32, 34.003, 17.357], [8.315, 29.839, 17.278], [6.331, 25.481, 17.287], [8.02, 23.307, 17.308], [5.9, 19.019, 17.328], [3.734, 36.117, 17.233], [6.858, 31.877, 17.328], [4.884, 27.475, 17.36], [6.993, 21.156, 17.367], [4.83, 16.913, 17.336], [8.022, 33.986, 17.366], [5.838, 29.714, 17.25], [3.738, 25.421, 17.297], [5.362, 23.301, 17.295], [8.612, 18.992, 17.167], [6.448, 36.124, 17.269], [4.16, 31.925, 17.161], [7.566, 27.526, 17.175], [6.666, 22.644, 19.467], [4.46, 18.388, 19.464], [7.764, 35.463, 19.44], [5.519, 31.218, 19.41], [3.402, 26.935, 19.453], [5.026, 24.792, 19.473], [8.27, 20.513, 19.428], [6.103, 16.24, 19.47], [3.948, 33.331, 19.475], [7.135, 29.098, 19.38], [3.923, 22.656, 19.421], [7.188, 18.396, 19.47], [5.004, 35.49, 19.433], [8.253, 31.212, 19.438], [6.126, 26.944, 19.478], [7.718, 24.803, 19.461], [5.511, 20.541, 19.424], [3.391, 16.241, 19.424], [6.637, 33.345, 19.517], [4.434, 29.087, 19.416], [3.652, 24.146, 21.628], [6.897, 19.87, 21.628], [4.734, 36.972, 21.628], [7.978, 32.697, 21.628], [5.815, 28.421, 21.628], [5.274, 22.008, 21.628], [8.519, 17.732, 21.628], [6.356, 34.834, 21.628], [4.193, 30.559, 21.628], [7.438, 26.283, 21.628], [6.356, 24.146, 21.628], [4.193, 19.87, 21.628], [7.438, 36.972, 21.628], [5.274, 32.697, 21.628], [8.519, 28.421, 21.628], [7.978, 22.008, 21.628], [5.815, 17.732, 21.628], [3.652, 34.834, 21.628], [6.897, 30.559, 21.628], [4.734, 26.283, 21.628], [4.012, 21.295, 23.773], [7.257, 17.02, 23.773], [5.094, 34.122, 23.773], [8.339, 29.846, 23.773], [6.176, 25.571, 23.773], [7.798, 23.433, 23.773], [5.635, 19.158, 23.773], [3.472, 36.26, 23.773], [6.716, 31.984, 23.773], [4.553, 27.709, 23.773], [6.716, 21.295, 23.773], [4.553, 17.02, 23.773], [7.798, 34.122, 23.773], [5.635, 29.846, 23.773], [3.472, 25.571, 23.773], [5.094, 23.433, 23.773], [8.339, 19.158, 23.773], [6.176, 36.26, 23.773], [4.012, 31.984, 23.773], [7.257, 27.709, 23.773]]}, "structure_relaxed_by_DFT": {"cell_angstrom": [[5.408, 0.0, 0.0], [0.0, 21.377, 0.0], [0.0, 0.0, 29.273]], "elements": ["S", "S", "S", "O", "O", "O", "O", "O", "O", "O", "O", "O", "Ba", "Ba", "Ba", "O", "O", "O", "O", "O", "O", "Ba", "Ba", "Ba", "O", "O", "O", "O", "O", "O", "O", "O", "O", "S", "S", "S", "S", "S", "S", "O", "O", "O", "O", "O", "O", "O", "O", "O", "Ba", "Ba", "Ba", "O", "O", "O", "O", "O", "O", "Ba", "Ba", "Ba", "O", "O", "O", "O", "O", "O", "O", "O", "O", "S", "S", "S", "Cu", "Cu", "Cu", "Cu", "Cu", "Cu", "Cu", "Cu", "Cu", "Cu", "Cu", "Cu", "Cu", "Cu", "Cu", "Au", "Au", "Au", "Au", "Au", "Cu", "Cu", "Cu", "Cu", "Cu", "Cu", "Cu", "Cu", "Cu", "Cu", "Cu", "Cu", "Cu", "Cu", "Cu", "Au", "Au", "Au", "Au", "Au", "Cu", "Cu", "Cu", "Cu", "Cu", "Cu", "Cu", "Cu", "Cu", "Cu", "Cu", "Cu", "Cu", "Cu", "Cu", "Au", "Au", "Au", "Au", "Au", "Cu", "Cu", "Cu", "Cu", "Cu", "Cu", "Cu", "Cu", "Cu", "Cu", "Cu", "Cu", "Cu", "Cu", "Cu", "Au", "Au", "Au", "Au", "Au"], "positions_angstrom": [[1.354, 5.876, 6.717], [1.354, 13.002, 6.717], [1.354, 20.127, 6.717], [0.164, 4.978, 6.866], [0.164, 12.103, 6.866], [0.164, 19.229, 6.866], [2.543, 4.976, 6.866], [2.543, 12.102, 6.866], [2.543, 19.228, 6.866], [1.354, 20.898, 5.5], [1.354, 6.646, 5.5], [1.354, 13.772, 5.5], [1.353, 2.591, 7.662], [1.353, 9.717, 7.662], [1.353, 16.843, 7.662], [1.355, 6.825, 7.903], [1.355, 13.951, 7.903], [1.355, 21.077, 7.903], [4.056, 3.179, 8.774], [4.056, 10.305, 8.774], [4.056, 17.431, 8.774], [4.057, 5.976, 8.832], [4.057, 13.102, 8.832], [4.057, 20.227, 8.832], [1.352, 4.3, 9.707], [1.352, 11.425, 9.707], [1.352, 18.551, 9.707], [5.259, 1.333, 9.748], [5.259, 8.458, 9.748], [5.259, 15.584, 9.748], [2.852, 1.333, 9.748], [2.852, 8.458, 9.748], [2.852, 15.584, 9.748], [4.056, 2.202, 9.893], [4.056, 9.328, 9.893], [4.056, 16.453, 9.893], [1.36, 4.856, 11.073], [1.352, 11.996, 11.064], [1.351, 19.109, 11.07], [0.154, 5.704, 11.273], [0.135, 12.832, 11.254], [0.15, 19.967, 11.253], [2.572, 5.701, 11.267], [2.548, 12.863, 11.238], [2.565, 19.946, 11.26], [4.053, 2.88, 11.188], [4.053, 9.98, 11.201], [4.061, 17.125, 11.191], [1.372, 1.059, 12.013], [1.382, 8.207, 12.054], [1.316, 15.354, 12.026], [1.364, 3.819, 12.14], [1.374, 10.975, 12.14], [1.338, 18.084, 12.143], [4.036, 0.359, 12.679], [4.151, 7.304, 13.174], [4.025, 14.604, 12.797], [4.074, 4.426, 13.418], [4.025, 11.709, 13.403], [4.063, 18.785, 13.442], [2.893, 9.196, 14.028], [2.828, 16.324, 14.035], [2.858, 1.818, 14.216], [4.253, -0.08, 14.987], [4.212, 7.796, 15.534], [3.897, 14.417, 15.149], [5.244, 1.963, 14.037], [5.284, 9.303, 13.954], [5.217, 16.242, 14.133], [4.092, 1.026, 14.014], [4.132, 8.401, 14.191], [3.994, 15.411, 14.058], [4.143, 21.259, 17.153], [7.349, 17.008, 17.241], [5.332, 34.037, 17.278], [8.329, 29.882, 17.249], [6.38, 25.503, 17.183], [8.042, 23.339, 17.254], [5.908, 19.058, 17.246], [3.763, 36.141, 17.208], [6.886, 31.919, 17.23], [4.909, 27.508, 17.295], [7.009, 21.196, 17.308], [4.843, 16.949, 17.278], [8.048, 34.018, 17.295], [5.869, 29.764, 17.254], [3.756, 25.462, 17.264], [5.373, 23.339, 17.23], [8.619, 19.028, 17.119], [6.468, 36.156, 17.227], [4.197, 31.938, 17.128], [7.564, 27.582, 17.164], [6.659, 22.666, 19.401], [4.458, 18.408, 19.395], [7.77, 35.48, 19.384], [5.517, 31.239, 19.369], [3.416, 26.943, 19.395], [5.033, 24.808, 19.396], [8.285, 20.521, 19.373], [6.106, 16.257, 19.396], [3.956, 33.349, 19.4], [7.153, 29.094, 19.348], [3.938, 22.669, 19.372], [7.19, 18.408, 19.403], [5.014, 35.504, 19.387], [8.256, 31.232, 19.384], [6.13, 26.954, 19.423], [7.723, 24.816, 19.394], [5.539, 20.545, 19.367], [3.392, 16.262, 19.353], [6.648, 33.359, 19.434], [4.44, 29.098, 19.344], [3.63, 24.122, 21.545], [6.875, 19.847, 21.545], [4.712, 36.949, 21.545], [7.957, 32.673, 21.545], [5.794, 28.398, 21.545], [5.253, 21.985, 21.545], [8.498, 17.709, 21.545], [6.334, 34.811, 21.545], [4.171, 30.536, 21.545], [7.416, 26.26, 21.545], [6.334, 24.122, 21.545], [4.171, 19.847, 21.545], [7.416, 36.949, 21.545], [5.253, 32.673, 21.545], [8.498, 28.398, 21.545], [7.957, 21.985, 21.546], [5.794, 17.709, 21.546], [3.631, 34.811, 21.546], [6.875, 30.536, 21.546], [4.712, 26.26, 21.546], [3.991, 21.272, 23.691], [7.236, 16.996, 23.691], [5.073, 34.098, 23.691], [8.317, 29.823, 23.691], [6.154, 25.548, 23.691], [7.777, 23.41, 23.691], [5.613, 19.134, 23.691], [3.45, 36.236, 23.691], [6.695, 31.961, 23.691], [4.532, 27.685, 23.691], [6.695, 21.272, 23.691], [4.532, 16.996, 23.691], [7.777, 34.098, 23.691], [5.613, 29.823, 23.691], [3.45, 25.548, 23.691], [5.073, 23.41, 23.691], [8.317, 19.134, 23.691], [6.154, 36.236, 23.691], [3.991, 31.961, 23.691], [7.236, 27.685, 23.691]]}, "run_times": ["search of a film's placings with PET-MAD (152 atoms): 193 s on 16 vCPUs (AMD EPYC).", "r²SCAN+rVV10 relaxation of a slab, 5 runs (72 to 152 atoms): 92 to 369 s each on 16 vCPUs (AMD EPYC, Intel Xeon).", "r²SCAN+rVV10 levels of a slab (152 atoms): 202 s on 16 vCPUs (Intel Xeon)."]}